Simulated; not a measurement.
{"conductor": "TaN (rock salt)", "space_group": "Fm-3m (225)", "shape": "a free-standing (111) film with both faces ending in Ta", "atoms_in_the_bare_cut's_repeat": "Ta5N4", "nominal_thickness_nm_at_r²SCAN's_lattice": 1.14, "series": ["The (111) films of TaN (rock salt) with both faces ending in Ta", "Conductors' bare films of about 1.15 nm in thickness"], "about": "The ballistic conductance counts the channels that are open along the current, with the atoms at rest. It's the most that this perfect periodic structure could pass, with ideal contacts, and isn't a resistivity: a real line conducts far less once it's longer than a mean free path, and roughness can scatter its surface's states most.", "method": "Plane-wave PAW DFT in VASP, in r²SCAN, PBEsol, RPBE and PBEsol+SOC, at 450 eV, with the datasets N and Ta_pv, about 15 Å of vacuum and no dipole correction. The structure is r²SCAN's, and in PBEsol and RPBE it's scaled evenly to that method's own bulk volume, without being relaxed again. PBEsol+SOC adds spin–orbit coupling to PBEsol's converged potential, without further self-consistency. The self-consistent run, which gives the work function, has a Gaussian smearing of 0.06 eV, and k-points that span 60 Å or more. In its fixed potential we took the bands and their slopes at 859 k-points in r²SCAN, on a mesh that is 3 times as fine near the Fermi level. Our own script then continued each level linearly across its cell of that mesh, found the chemical potential at 300 K, and averaged the number of open channels over the electrons' energies. The bulk's values are calculated likewise, along the same direction. The nominal thickness is that of a layer that holds the conductor's atoms at the bulk's mean volume for an atom. The excess energy is at 0 K, over as much of the bulk crystal as its atoms make, with the rest as Ta metal. That is a lower bound, as the conductor may form a richer compound before it can stand beside that element. 1 fΩ m² is 10⁻¹⁵ Ω m², and one quantum is 77.5 µS.", "structure_found_by": "It's a flat cut through the crystal. It keeps r²SCAN's bulk lattice along its plane, in the shortest repeat. PBEsol relaxed all its atoms, both as cut and from a shaken start with no symmetry. The shaken one ended no lower, to within 5 meV, so r²SCAN then relaxed the other. Longer repeats and other packings weren't searched, so it needn't be the lowest form, and a real film might reconstruct or break up. r²SCAN's relaxation has 0.1 eV of smearing, and k-points that span 40 Å or more. With those it also tried a start with parallel moments and one with mixed signs. No moment of 0.1 μB stayed that lowers the cell by 3 meV, so the final runs start with no spin.", "tests": "Our sums gave free electrons' exact conductance within 1% in one, two and three dimensions, but they can miscount at a node or a small gap, usually upwards, unless the mesh there is very fine. Several metals' bulk conductances are within about 1% of those that a second code, our DFT code, gave by another method, and CoSi's and CuAl2's within 3%. A finer mesh moved most tested bulks' by at most about 1%. In seven films, of Cu, Ru, Mo, NiAl, MoP, CoSi and NbAs, a cutoff of 600 eV, 5 Å more vacuum, denser k-points or a finer mesh for the bands moved r²SCAN's conductance by at most 1.1%, its excess energy by 0.4% and its work function by 0.03 eV (0.7%). ", "lab_check": "The conductance hasn't been checked against measurements. The work functions missed our check, on 24 clean faces of ten elements, in films of 1.5 nm or more, against Derry, Kern and Worth's recommended values (as arXiv:1902.07811 quotes them). On average r²SCAN's were 0.28 eV (5.9%) off, PBEsol's 0.20 eV (4.2%) and RPBE's 0.41 eV (8.7%), mostly too low, where our mark was 5%. Their changes between faces were 38 to 43% off, against a mark of 35%, though about 89% had the right sign.", "results": {"r²SCAN": {"ballistic_conductance_along": {"[10-1]": {"in_quanta_of_2e2_over_h_per_nm_of_width": 14.4, "per_area_of_the_cross_section_per_fOhm_m2": 0.976, "the_bulk's_per_fOhm_m2": 1.65, "over_the_bulk's": 0.593, "quanta_with_the_chemical_potential_shifted_by_eV": {"-0.2": 12.6, "-0.1": 14.1, "+0.1": 14.3, "+0.2": 14.8}, "conductivity_over_the_bulk's_if_all_states_had_one_lifetime": 0.356}, "[1-21]": {"in_quanta_of_2e2_over_h_per_nm_of_width": 14.3, "per_area_of_the_cross_section_per_fOhm_m2": 0.971, "the_bulk's_per_fOhm_m2": 1.65, "over_the_bulk's": 0.587, "quanta_with_the_chemical_potential_shifted_by_eV": {"-0.2": 12.3, "-0.1": 13.9, "+0.1": 14.3, "+0.2": 14.7}, "conductivity_over_the_bulk's_if_all_states_had_one_lifetime": 0.356}}, "density_of_states_at_the_chemical_potential_per_eV_and_atom_of_the_conductor": 0.43, "the_bulk's_density_of_states": 0.388, "work_function_eV": 4.94, "excess_energy_eV_per_atom": 0.287, "excess_energy_per_nominal_surface_J_m2": 2.47}, "PBEsol": {"lengths_scaled_by": 0.9947, "ballistic_conductance_along": {"[10-1]": {"in_quanta_of_2e2_over_h_per_nm_of_width": 14.2, "per_area_of_the_cross_section_per_fOhm_m2": 0.97, "the_bulk's_per_fOhm_m2": 1.67, "over_the_bulk's": 0.582, "quanta_with_the_chemical_potential_shifted_by_eV": {"-0.2": 12.9, "-0.1": 14.1, "+0.1": 14.3, "+0.2": 14.8}, "conductivity_over_the_bulk's_if_all_states_had_one_lifetime": 0.335}, "[1-21]": {"in_quanta_of_2e2_over_h_per_nm_of_width": 14.1, "per_area_of_the_cross_section_per_fOhm_m2": 0.959, "the_bulk's_per_fOhm_m2": 1.68, "over_the_bulk's": 0.573, "quanta_with_the_chemical_potential_shifted_by_eV": {"-0.2": 12.5, "-0.1": 13.8, "+0.1": 14.1, "+0.2": 14.6}, "conductivity_over_the_bulk's_if_all_states_had_one_lifetime": 0.335}}, "density_of_states_at_the_chemical_potential_per_eV_and_atom_of_the_conductor": 0.433, "the_bulk's_density_of_states": 0.391, "work_function_eV": 5.01, "excess_energy_eV_per_atom": 0.302, "excess_energy_per_nominal_surface_J_m2": 2.62}, "RPBE": {"lengths_scaled_by": 1.0086, "ballistic_conductance_along": {"[10-1]": {"in_quanta_of_2e2_over_h_per_nm_of_width": 14.1, "per_area_of_the_cross_section_per_fOhm_m2": 0.945, "the_bulk's_per_fOhm_m2": 1.62, "over_the_bulk's": 0.585, "quanta_with_the_chemical_potential_shifted_by_eV": {"-0.2": 12.3, "-0.1": 13.8, "+0.1": 14.0, "+0.2": 14.6}, "conductivity_over_the_bulk's_if_all_states_had_one_lifetime": 0.343}, "[1-21]": {"in_quanta_of_2e2_over_h_per_nm_of_width": 13.9, "per_area_of_the_cross_section_per_fOhm_m2": 0.936, "the_bulk's_per_fOhm_m2": 1.62, "over_the_bulk's": 0.576, "quanta_with_the_chemical_potential_shifted_by_eV": {"-0.2": 12.0, "-0.1": 13.6, "+0.1": 13.9, "+0.2": 14.4}, "conductivity_over_the_bulk's_if_all_states_had_one_lifetime": 0.343}}, "density_of_states_at_the_chemical_potential_per_eV_and_atom_of_the_conductor": 0.457, "the_bulk's_density_of_states": 0.413, "work_function_eV": 4.76, "excess_energy_eV_per_atom": 0.26, "excess_energy_per_nominal_surface_J_m2": 2.2}, "PBEsol+SOC": {"lengths_scaled_by": 0.9947, "ballistic_conductance_along": {"[10-1]": {"in_quanta_of_2e2_over_h_per_nm_of_width": 13.5, "per_area_of_the_cross_section_per_fOhm_m2": 0.921, "the_bulk's_per_fOhm_m2": 1.58, "over_the_bulk's": 0.585, "quanta_with_the_chemical_potential_shifted_by_eV": {"-0.2": 12.2, "-0.1": 13.1, "+0.1": 13.6, "+0.2": 14.2}, "conductivity_over_the_bulk's_if_all_states_had_one_lifetime": 0.332}, "[1-21]": {"in_quanta_of_2e2_over_h_per_nm_of_width": 13.3, "per_area_of_the_cross_section_per_fOhm_m2": 0.904, "the_bulk's_per_fOhm_m2": 1.59, "over_the_bulk's": 0.57, "quanta_with_the_chemical_potential_shifted_by_eV": {"-0.2": 11.7, "-0.1": 12.8, "+0.1": 13.3, "+0.2": 14.0}, "conductivity_over_the_bulk's_if_all_states_had_one_lifetime": 0.332}}, "density_of_states_at_the_chemical_potential_per_eV_and_atom_of_the_conductor": 0.427, "the_bulk's_density_of_states": 0.39}}, "agreement_on_the_conductance_per_area": {"[10-1]": {"range_across_methods_as_percent_of_their_mean": 6, "it_is": "below the bulk's in every method"}, "[1-21]": {"range_across_methods_as_percent_of_their_mean": 7, "it_is": "below the bulk's in every method"}}, "inside_the_film": {"about": "In r²SCAN. The shares of the conductance along [10-1] weigh each state by its projections on the atoms' spheres, which favour d orbitals.", "layers": 9, "spacings_of_the_top_layers_in_the_bulk_and_here_A": [[1.27, 1.172], [1.27, 1.222], [1.27, 1.281]], "percent_of_the_conductance_by_layer_from_the_top": [["Ta", 16.3], ["N", 4.4], ["Ta", 15.8], ["N", 3.3], ["Ta", 20.4], ["N", 3.3], ["Ta", 15.8], ["N", 4.4], ["Ta", 16.3]]}, "structure_in_r²SCAN": {"repeat_A": [[3.111, 0.0, 0.0], [1.5555, 2.6942, 0.0]], "currents'_directions": {"[10-1]": [1.0, 0.0, 0.0], "[1-21]": [0.0, -1.0, 0.0]}, "atoms_A": [["Ta", 1.556, 0.898, 7.586], ["N", 3.111, 1.796, 8.758], ["Ta", 0.0, 0.0, 9.98], ["N", 1.556, 0.898, 11.261], ["Ta", 3.111, 1.796, 12.6], ["N", 0.0, 0.0, 13.939], ["Ta", 1.556, 0.898, 15.22], ["N", 3.111, 1.796, 16.442], ["Ta", 0.0, 0.0, 17.614]]}, "run_times": ["r²SCAN relaxation of a bulk crystal, in VASP, 4 runs (1 to 2 atoms): 11 to 34 s each on 16 vCPUs (AMD EPYC, Intel Xeon).", "r²SCAN bands of a bulk crystal, in VASP (2 atoms): 285 s on 16 vCPUs (Intel Xeon).", "PBEsol relaxation of a bulk crystal, in VASP, 4 runs (1 to 2 atoms): 5 to 42 s each on 16 vCPUs (AMD EPYC, Intel Xeon).", "PBEsol bands of a bulk crystal, in VASP (2 atoms): 101 s on 16 vCPUs (Intel Xeon).", "RPBE relaxation of a bulk crystal, in VASP, 4 runs (1 to 2 atoms): 8 to 23 s each on 16 vCPUs (AMD EPYC).", "RPBE bands of a bulk crystal, in VASP (2 atoms): 81 s on 16 vCPUs (AMD EPYC).", "PBEsol bands with spin–orbit coupling of a bulk crystal, in VASP (2 atoms): 402 s on 16 vCPUs (Intel Xeon).", "PBEsol relaxation of a film, in VASP, 2 runs (9 atoms): 95 to 314 s each on 16 vCPUs (AMD EPYC, Intel Xeon).", "r²SCAN relaxation of a film, in VASP (9 atoms): 404 s on 16 vCPUs (AMD EPYC).", "r²SCAN single point of a film, in VASP, 2 runs (9 atoms): 451 to 2,159 s each on 16 vCPUs (AMD EPYC, Intel Xeon).", "r²SCAN bands of a film, in VASP (9 atoms): 2,931 s on 16 vCPUs (Intel Xeon).", "r²SCAN single point of a bulk crystal, in VASP, 2 runs (1 to 2 atoms): 65 to 90 s each on 16 vCPUs (Intel Xeon).", "PBEsol bands of a film, in VASP (9 atoms): 1,089 s on 16 vCPUs (AMD EPYC).", "PBEsol single point of a bulk crystal, in VASP, 2 runs (1 to 2 atoms): 13 to 24 s each on 16 vCPUs (AMD EPYC).", "RPBE bands of a film, in VASP (9 atoms): 1,121 s on 16 vCPUs (AMD EPYC).", "RPBE single point of a bulk crystal, in VASP, 2 runs (1 to 2 atoms): 8 to 29 s each on 16 vCPUs (AMD EPYC).", "PBEsol bands with spin–orbit coupling of a film, in VASP (9 atoms): 4,418 s on 16 vCPUs (AMD EPYC)."]}